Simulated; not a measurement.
{"formula": "TaV2B", "space_group": "Cmcm", "property": "relaxed structure and formation energy", "method": {"name": "r²SCAN", "program": "dft", "known_error": "On alloys and other crystals with few anions or none in our tests, it missed measured formation enthalpies by 0.05 eV per atom and volumes by 1.5% on average. Its competing phases and elements may have used any of our builds. Put on one zero, their energies agreed within 0.13 meV per atom in nine of ten, but about one magnetic run in fifty ended in another state."}, "notes": ["A learned potential took the relaxation's first steps, and DFT finished it. No distortion of lower symmetry was looked for, except any that an order of spins or orbitals brings, so the crystal may be unstable against one.", "The values with spin–orbit coupling rest on a further run, with no atom moved. All the others leave it out.", "The hull is built from a list of measured and predicted phases of these elements, in the same method. Most of those were relaxed by a learned potential and then loosely by DFT, which in a few left the potential's cell as it was.", "In our tests the cohesive energies of 22 transition metals missed by 0.4 eV per atom on average, and a compound carries its elements' errors in proportion.", "The states at the Fermi level are averaged over about 0.1 eV.", "The formation energy is relative to bcc Ta, bcc V and α-rhombohedral B.", "Our list of phases has no other structure of this formula, so none was compared."], "values": {"formation_energy_eV_per_atom": -0.484, "energy_above_hull_meV_per_atom": 72, "cohesive_energy_eV_per_atom": 6.36, "band_gap_eV": 0.0, "states_at_fermi_level_per_eV_per_atom": 0.68, "unenhanced_sommerfeld_coefficient_mJ_per_K2_per_mol_of_atoms": 1.59, "density_g_per_cm3": 9.8, "volume_Å3_per_atom": 12.44, "magnetic_order": "none", "formation_energy_with_spin_orbit_eV_per_atom": -0.485, "band_gap_with_spin_orbit_eV": 0.0, "states_at_fermi_level_with_spin_orbit_per_eV_per_atom": 0.68, "dimensions_of_bonding": 3, "is_polar": false, "nearest_neighbours_Å": {"V–B": 2.24, "Ta–B": 2.47}, "neighbours": {"Ta": "3 B (2 at 2.47 and 1 at 2.56 Å), 10 V (4 at 2.76, 4 at 2.82 and 2 at 2.99 Å) and 2 Ta at 3.17 Å", "V": "3 B (2 at 2.24 and 1 at 2.36 Å), 6 V (4 at 2.48 to 2.81 and 2 at 3.17 Å) and 5 Ta (2 at 2.76, 2 at 2.82 and 1 at 2.99 Å)", "B": "6 V (4 at 2.24 and 2 at 2.36 Å) and 3 Ta (2 at 2.47 and 1 at 2.56 Å)"}, "lowest_mixture_of_other_formulas": [{"formula": "TaV2", "space_group": "P6_3/mmc", "share_of_atoms": 0.375, "formation_energy_eV_per_atom": -0.136, "structure_is_by_analogy": true}, {"formula": "V3B2", "space_group": "P4/mbm", "share_of_atoms": 0.312, "formation_energy_eV_per_atom": -0.796, "structure_is_from": "the Materials Project"}, {"formula": "Ta2VB2", "space_group": "P4/mbm", "share_of_atoms": 0.312, "formation_energy_eV_per_atom": -0.822, "structure_is_by_analogy": true}], "energy_above_that_mixture_meV_per_atom": 72}, "structure": {"cell": {"a": 3.174, "b": 8.898, "c": 7.046}, "sites": [["Ta", "4c", 0, 0.0496, 0.25], ["V", "8f", 0, 0.348, 0.0544], ["B", "4c", 0, 0.762, 0.25]], "relaxed_in": "r²SCAN", "before_relaxation": {"source": "a calculated one from the Alexandria database", "space_group": "Cmcm", "cell": {"a": 3.187, "b": 8.925, "c": 7.078}, "sites": [["Ta", "4c", 0, 0.0494, 0.25], ["V", "8f", 0, 0.3482, 0.0546], ["B", "4c", 0, 0.762, 0.25]]}}, "notes_on_the_results": {"notes": ["The TaV₂ in the mixture lies 15 meV per atom below a measured form, which is in space group Fd-3m (COD 1527465).", "No lower state came from starting with parallel or opposed spins."]}, "run_times": {"relaxation_and_ground_state": ["The learned potential PET-OMat, first guess at the structure, which DFT may not use (8 atoms): 8 s on 4 vCPUs (Intel Xeon).", "r²SCAN single point, 9 runs (8 atoms): from 5 s (324 k-points, light settings) to 19 s (324 k-points, spin-polarised, light settings) on 4 vCPUs (AMD EPYC), summing to 1.7 min.", "r²SCAN single point, 2 runs (16 atoms, 162 k-points, spin-polarised, light settings): 9 to 10 s each on 16 vCPUs (Intel Xeon).", "r²SCAN relaxation (8 atoms, 432 k-points, 6 steps): 8 s on 16 vCPUs (AMD EPYC).", "r²SCAN single point with band energies (8 atoms, 432 k-points, bands at 360 k-points): 12 s on 16 vCPUs (Intel Xeon).", "r²SCAN single point with density of states (8 atoms, 192 k-points, 1,536-point k-mesh for the density of states): 11 s on 4 vCPUs (AMD EPYC).", "r²SCAN+SOC single point with density of states (8 atoms, 192 k-points, 1,536-point k-mesh for the density of states): 40 s on 16 vCPUs (Intel Xeon).", "Together these used 29 vCPU-minutes."]}}